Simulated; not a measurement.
{"formula": "SrCaZnP2", "space_group": "Cmc2_1", "property": "band gap under pressure", "method": {"name": "r²SCAN, from cells of slightly less and more volume with the shape and atoms relaxed, at 0 K", "program": "dft", "known_error": "In our tests of r²SCAN on nine mostly stiff crystals without moments, the gap's dE/d ln V was on average 1.0 eV from the measured one and its dE/dP 7 meV per GPa, though a soft crystal's error per GPa can be many times that."}, "notes": ["The remaining notes are on the crystal's structure and ground state.", "The gap in r²SCAN is typically 20 to 30% too narrow, by our tests."], "caution": "Some of these results are doubtful; see the notes after them.", "values": {"gap_slope_with_pressure_meV_per_GPa": -32.1, "gap_slope_with_log_volume_eV": 1.69, "least_direct_gap_slope_with_log_volume_eV": null, "hydrostatic_bulk_modulus_GPa": 52.7}, "structure": {"cell": {"a": 4.147, "b": 16.181, "c": 6.949}, "sites": [["Sr", "4a", 0, 0.203, 0], ["Ca", "4a", 0, 0.028, 0.3146], ["Zn", "4a", 0, 0.4083, 0.1597], ["P", "4a", 0, 0.1625, 0.5717], ["P", "4a", 0, 0.4419, 0.5216]], "relaxed_in": "r²SCAN", "starting_structure": "a calculated one from the Open Quantum Materials Database"}, "ground_state": {"method": "r²SCAN", "program": "dft", "energy_above_hull_meV_per_atom": 0, "band_gap_eV": 1.17, "magnetic_order": "none"}, "notes_on_the_results": {"notes": ["With 2% less and more volume (steps of 0.02 in ln V), and the shape and atoms relaxed, the pressure changes by +1.09 and −1.01 GPa, which is a bulk modulus of 52.7 GPa. Each 1% of volume changes a by 0.21%, b by 0.22% and c by 0.57%.", "The r²SCAN gap changes by −35 meV when squeezed and by +32 meV when stretched, so dE/d ln V is 1.69 eV and dE/dP is −32.1 meV per GPa.", "The least direct gap changes by −39 meV when squeezed and by −5 meV when stretched. Those make no single slope. The squeezed side alone gives a dE/d ln V of 1.97 eV and the stretched side −0.27, and neither counts as a result."]}, "run_times": {"this_property": ["r²SCAN relaxation in a fixed cell, 6 runs (10 atoms, 162 k-points): from 11 s (2 steps) to 21 s (4 steps) on 16 vCPUs (AMD EPYC), summing to 97 s.", "r²SCAN single point with band energies, 3 runs (10 atoms, 48 k-points): from 16 s (bands at 27 k-points) to 22 s (bands at 50 k-points) on 4 vCPUs (AMD EPYC), summing to 58 s.", "Together these used 30 vCPU-minutes."]}}